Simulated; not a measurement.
{"formula": "Mg3Rh2Cu", "space_group": "Cmmm", "property": "electric field gradients and quadrupole couplings", "method": {"name": "r²SCAN", "program": "dft", "known_error": "In our tests on 74 crystals, 83 quadrupole couplings of various elements lay typically 10% from the measured ones, and within 25% four times in five, though small ones can be far off."}, "notes": ["The gradients are for atoms at rest. Vzz is the tensor's principal value of largest size. A coupling is the size of eQVzz/h, for the isotope's tabulated quadrupole moment Q (Stone, IAEA, INDC(NDS)-0833, 2021). A site's number counts its element's sites in the structure's order."], "caution": "Some of these results are doubtful; see the notes after them.", "values": {"sites": {"Mg1": {"Vzz_1e21_V_per_m2": 1.43, "asymmetry": 0.25, "isotope": "25Mg", "quadrupole_coupling_size_MHz": 6.87, "highest_NQR_line_MHz": 2.04}, "Mg2": {"Vzz_1e21_V_per_m2": 0.61, "asymmetry": 0.73, "isotope": "25Mg", "quadrupole_coupling_size_MHz": 2.94, "highest_NQR_line_MHz": 0.813}, "Rh": {"Vzz_1e21_V_per_m2": -0.67, "asymmetry": 0.52}, "Cu": {"Vzz_1e21_V_per_m2": 4.91, "asymmetry": 0.08, "Vzz_axis": "along c", "isotope": "63Cu", "quadrupole_coupling_size_MHz": 26.1, "highest_NQR_line_MHz": 13.1}}}, "structure": {"cell": {"a": 4.292, "b": 12.923, "c": 3.197}, "sites": [["Mg", "2a", 0, 0, 0], ["Mg", "4i", 0, 0.3279, 0], ["Rh", "4j", 0, 0.1596, 0.5], ["Cu", "2c", 0.5, 0, 0.5]], "relaxed_in": "r²SCAN", "starting_structure": "a calculated one from the Alexandria database"}, "ground_state": {"method": "r²SCAN", "program": "dft", "energy_above_hull_meV_per_atom": 0, "magnetic_order": "none"}, "notes_on_the_results": {"notes": ["By Löwdin's projections, Cu's d orbitals hold 9.85 electrons, and dxy + dx²−y² − (dxz + dyz)/2 − dz² is −0.02, with z along the axis of Vzz. These counts move charge from anions to cations, so they compare only between sites with like neighbours, and to about 0.03 electron. A positive imbalance makes Vzz more positive, but uneven p orbitals, which aren't counted, often outweigh it.", "At Mg1, Mg2 and Rh, a coarser mesh of k-points may change the gradient by up to a quarter, or by 0.04 × 10²¹ V/m² where it is small."]}, "run_times": {"this_property": ["r²SCAN single point with electric field gradients (6 atoms, 4,500 k-points): 18 s on 16 vCPUs (AMD EPYC).", "r²SCAN single point with electric field gradients (6 atoms, 2,112 k-points): 31 s on 4 vCPUs (AMD EPYC).", "r²SCAN single point (6 atoms, 972 k-points): 23 s on 4 vCPUs (AMD EPYC).", "Together these used 8.4 vCPU-minutes."]}}